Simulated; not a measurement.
{"formula": "Ba4RhO6", "space_group": "R-3c", "property": "surface energy and band edges", "of": {"face": "(1 0 -1 1)", "terminations": ["O, with 2 Ba at 0.18 Å beneath it as cut", "Ba, with 2 O at 0.38 Å beneath it as cut"]}, "method": {"name": "r²SCAN on a slab, with HSE06 for the band edges that are marked so", "program": "dft", "known_error": "Magnets with a gap are untested, and on ten faces of other crystals ionisation energies were on average 0.8 eV too low in r²SCAN and 0.4 eV off in HSE06, and up to 1.7 and 1.1 too low."}, "notes": ["The slab was started in the crystal's magnetic order, and no other was tried at the face.", "The moments are sizes, for each element's outermost atoms, however deep those lie. Each is within a sphere whose radius is about 0.4 of its atom's shortest bond, so a change in that bond at the face changes the value by that alone.", "The cut breaks 22.9 Ba–O (2.61 to 2.90 Å) and 1.9 Rh–O (2.12 Å) bonds per nm², for the two new faces together.", "The slab's two sides differ, so its energy and stress are their means, and any pair of numbers is in the order of the terminations.", "The slab's atoms weren't shaken in DFT, so any distortion that orders the orbitals at the face may have been missed. In our tests with a U on six faces whose ions have a choice of orbitals, shaking lowered two surface energies, by 12 and 23%.", "The slab is bare and stoichiometric. A learned potential (PET-OMat) chose its cut and starting positions, from which r²SCAN relaxed it, with its middle held. A reconstruction may have been missed.", "The remaining notes are on the crystal's structure and ground state.", "r²SCAN can choose the wrong magnetic order, or give one to a crystal that really has none."], "caution": "The crystal's structure or ground state is in some doubt; see the notes after the results.", "structure": {"cell": {"a": 10.223, "c": 12.652}, "sites": [["Ba", "6a", 0, 0, 0.25], ["Ba", "18e", 0.3691, 0, 0.25], ["Rh", "6b", 0, 0, 0], ["O", "36f", 0.0219, 0.176, 0.4064]], "relaxed_in": "r²SCAN", "starting_structure": "a calculated one from the Alexandria database", "slab": {"atoms": 132, "thickness_A": 21.9, "surface_cell": {"a": 10.18, "b": 10.29, "gamma": 90.0}}}, "values": {"mean_surface_energy_J_per_m2": 0.9, "ionisation_energy_eV": [2.21, 3.12], "electron_affinity_eV": [2.0, 2.9], "ionisation_energy_hse06_eV": [3.01, 4.1], "electron_affinity_hse06_eV": [1.5, 2.59], "mean_tensile_surface_stress_averaged_over_directions_N_per_m": 0.5, "outer_atoms_move_out_from_slab_middle_A": [{"O": -0.14}, {"Ba": -0.28}], "moment_within_spheres_of_topmost_atoms_μB": [{"Rh": 0.51}, {"Rh": 0.47}], "their_moment_within_spheres_in_the_crystal_μB": [{"Rh": 0.51}, {"Rh": 0.51}]}, "ground_state": {"method": "r²SCAN", "program": "dft", "energy_above_hull_meV_per_atom": 0, "magnetic_order": "antiferromagnetic"}, "notes_on_the_results": {"notes": ["Another cut of this face gives 0.95 J/m², as the mean of its two sides.", "Another cut of this face gives 1.0 J/m².", "The remaining notes are on the crystal's structure and ground state.", "A distortion to a lower symmetry strains the crystal by up to 0.5% and shifts atoms by up to 0.05 Å, which is averaged out in the structure that is given.", "Without a U, the gap in r²SCAN of a compound with moments on an open d shell can be several times too narrow.", "The ground state leaves out spin–orbit coupling, which is strong on Rh, and can change or remove the moments, and with them the order and any gap."]}, "run_times": {"this_property": ["The learned potential PET-OMat, first guess at the structure, which DFT may not use (44 atoms): 7 s on 4 vCPUs (Intel Xeon).", "The learned potential PET-OMat, screening and relaxations of candidate slabs, 5 runs: from 8 s (at most 96 atoms) to 5.0 min (at most 200 atoms, 4 faces) on 16 vCPUs (AMD EPYC), summing to 14 min.", "r²SCAN relaxation in a fixed cell, 9 runs (spin-polarised, cell with vacuum): from 6.9 min (88 atoms, 12 k-points, 7 steps) to 37 min (88 atoms, 9 k-points, 24 steps) on 16 vCPUs (Intel Xeon), summing to 3.0 h.", "r²SCAN relaxation in a fixed cell, 3 runs (spin-polarised, cell with vacuum): from 40 min (132 atoms, 16 k-points, 9 steps) to 56 min (132 atoms, 12 k-points, 12 steps) on 32 vCPUs (Intel Xeon), summing to 2.3 h.", "r²SCAN single point, 18 runs (spin-polarised): from 43 s (44 atoms, 48 k-points) to 30 min (132 atoms, 9 k-points, cell with vacuum) on 16 vCPUs (Intel Xeon), summing to 2.4 h.", "r²SCAN single point, 4 runs (spin-polarised, cell with vacuum): from 17 min (132 atoms, 36 k-points) to 68 min (220 atoms, 24 k-points) on 32 vCPUs, summing to 2.3 h.", "r²SCAN single point with band energies, 5 runs (spin-polarised): from 20 s (44 atoms, 12 k-points, bands at 1 k-point) to 25 min (132 atoms, 12 k-points, bands at 17 k-points, cell with vacuum) on 16 vCPUs (Intel Xeon), summing to 66 min.", "r²SCAN single point with band energies, 2 runs (bands at 14 k-points, spin-polarised, cell with vacuum): 31 min (132 atoms, 36 k-points) and 1.9 h (220 atoms, 24 k-points) on 32 vCPUs (Intel Xeon).", "HSE06 single point with band energies (44 atoms, 12 k-points, bands at 1 k-point, spin-polarised): 1.8 min on 32 vCPUs (Intel Xeon).", "HSE06 single point (88 atoms, 6 k-points, spin-polarised, cell with vacuum): 12 min on 32 vCPUs (Intel Xeon).", "HSE06 single point, 3 runs (88 atoms, 4 k-points, spin-polarised, cell with vacuum): 20 to 24 min each on 16 vCPUs (Intel Xeon), summing to 68 min.", "HSE06 single point, out of memory (132 atoms, 4 k-points, spin-polarised, cell with vacuum): 33 s on 16 vCPUs (Intel Xeon).", "Together these used 358 vCPU-hours.", "These runs were for 5 cuts of its faces together."]}}